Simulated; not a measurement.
{"formula": "Ca4BiPO", "space_group": "I4mm", "property": "elastic stiffness", "method": {"name": "r²SCAN, from the stresses under strains of about 1% with the atoms relaxed, at 0 K", "program": "dft", "known_error": "In our tests of r²SCAN on semiconductors and insulators without moments, the bulk modulus was typically 6% from the measured one (167 crystals), and the shear modulus 4%, mostly too high (57)."}, "notes": ["The constants are the independent ones, in Voigt's notation, with x along a and y in the plane of a and b.", "The first three moduli are a polycrystal's, as Hill's means of Reuss's and Voigt's bounds, and they give the sound speeds and the Debye temperature. The hydrostatic bulk modulus is a single crystal's, in the limit of zero pressure. The minimum conductivity is Cahill's estimate of what vibrations alone would carry in the same solid fully disordered, at high temperature, and isn't the crystal's.", "An elastically stable crystal can still have unstable vibrations.", "The values leave out spin–orbit coupling.", "The remaining notes are on the crystal's structure and ground state.", "Without spin–orbit coupling, the gap in r²SCAN of a compound of Pb, Bi or Po can be far wider than the real one, as it is in PbTe and Bi₂Te₃.", "With spin–orbit coupling a gap in r²SCAN is usually too narrow, so it needn't be nearer the real one than the gap without."], "structure": {"cell": {"a": 4.585, "c": 16.238}, "sites": [["Ca", "2a", 0, 0, 0], ["Ca", "2a", 0, 0, 0.3528], ["Ca", "4b", 0, 0.5, 0.1549], ["Bi", "2a", 0, 0, 0.8031], ["P", "2a", 0, 0, 0.5308], ["O", "2a", 0, 0, 0.1409]], "relaxed_in": "r²SCAN", "starting_structure": "a calculated one from the Open Quantum Materials Database"}, "values": {"bulk_modulus_GPa": 52.9, "shear_modulus_GPa": 38.3, "young_modulus_GPa": 92.5, "poisson_ratio": 0.21, "elastically_stable": true, "elastic_constants_GPa": {"C11": 112, "C12": 30.0, "C13": 25.0, "C33": 93.8, "C44": 35.0, "C66": 42.8}, "density_g_per_cm3": 4.05, "hydrostatic_bulk_modulus_GPa": 52.6, "bulk_modulus_bounds_GPa": [52.6, 53.1], "shear_modulus_bounds_GPa": [38.1, 38.4], "universal_anisotropy_index": 0.05, "bulk_over_shear_modulus": 1.38, "young_moduli_along_x_y_z_GPa": [100, 100, 85.0], "linear_compressibilities_along_x_y_z_per_TPa": [5.7, 5.7, 7.62], "longitudinal_sound_speed_km_per_s": 5.07, "transverse_sound_speed_km_per_s": 3.07, "mean_sound_speed_km_per_s": 3.4, "debye_temperature_K": 349, "minimum_lattice_thermal_conductivity_W_per_m_K": 0.74}, "ground_state": {"method": "r²SCAN", "program": "dft", "energy_above_hull_meV_per_atom": 7, "magnetic_order": "none"}, "run_times": {"this_property": ["r²SCAN relaxation in a fixed cell for the elastic constants, 5 runs (7 atoms, 100 k-points): from 27 s (2 steps) to 45 s (5 steps) on 4 vCPUs (AMD EPYC), summing to 2.7 min."]}}